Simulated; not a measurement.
{"formula": "AgAlTe2", "space_group": "I-42d", "property": "point defect", "of": {"defect": "Mg on Al's site"}, "method": {"name": "r²SCAN+rVV10 supercell at one k-point, searched from several starting structures in PBEsol, corrected for its size, and set against HSE06's band edges", "program": "VASP 6.6.1, with our DFT code for the band edges and the permittivity, and pydefect 0.10.1 for the correction", "known_error": "Twenty-four acceptors' levels were 0.26 eV from measured ones on average, and mostly too deep; formation energies were 0.5 eV off for Schottky and Frenkel pairs, nearly all in halides, and a like calculation of neutral oxygen vacancies was 0.8 eV off."}, "notes": ["Charges from +1 to −1 were calculated, in a supercell of 48 atoms whose images lie 11.7 Å apart. There, at one mean-value k-point, away from Γ, VASP relaxed six defect structures with PBEsol, and then, with r²SCAN+rVV10, the best at each charge that the defect held. A relaxation stops, often at its first step in the second functional, once it is predicted to gain under 4 meV more in the first or 8 meV in the second, and that gain is counted. One that runs out of steps may have up to 50 meV left. The size correction (after Kumagai and Oba) uses a static permittivity of 9.3 to 9.4 by axis.", "Only the nearest neighbours are listed, so longer bonds may be left out.", "The remaining notes are on the crystal's structure and ground state.", "r²SCAN+rVV10 puts Cu's and Ag's filled d levels too high, so such a compound's gap is typically 0.6 to 1.1 eV too narrow, and can close.", "With spin–orbit coupling a gap in r²SCAN+rVV10 is usually too narrow, so it needn't be nearer the real one than the gap without."], "caution": "Some of these results are doubtful; see the notes after them.", "values": {"host_band_gap_eV": 2.12, "stable_charges": [0, -1], "transition_levels": [{"charges": "0/-1", "above_valence_band_eV": 0.07, "below_conduction_band_eV": 2.05, "kind": "shallow acceptor"}], "formation_energy_with_fermi_level_at_valence_band_top_eV": {"0": 0.97, "-1": 1.04}, "formation_energy_with_fermi_level_in_mid_gap_eV": -0.02, "growth_for_these_energies": {"favours_the_defect": "most", "chemical_potentials_from_elements_at_0_K_eV": {"Mg": -1.97, "Al": -1.34}, "in_equilibrium_with": ["solid Ag₂Te from the Materials Project", "solid MgTe from the Materials Project", "solid MgTe₂ from the Materials Project"]}}, "structure": {"cell": {"a": 6.344, "c": 12.019}, "sites": [["Ag", "4a", 0, 0, 0], ["Al", "4b", 0, 0, 0.5], ["Te", "8d", 0.2706, 0.25, 0.125]], "relaxed_in": "r²SCAN+rVV10", "starting_structure": "a measured one from the Crystallography Open Database"}, "ground_state": {"method": "r²SCAN+rVV10", "program": "our DFT code", "energy_above_hull_meV_per_atom": 0, "magnetic_order": "none"}, "notes_on_the_results": {"notes": ["Aligned by the mean electrostatic potential, HSE06's valence-band top lies 0.31 eV below r²SCAN+rVV10's, and its conduction-band bottom 0.10 eV above r²SCAN+rVV10's, whose gap is 1.70 eV with the supercell's settings. These values leave out spin–orbit coupling, which narrows the ground state's gap by 0.16 eV. Unless it is said below, a deep level stays put while those edges move, so its depth changes by that edge's shift.", "The level (0/−1) is shallow: no deeper state of its hole was found by a search that began in PBEsol, and a hydrogen-like model with a calculated band mass of 0.44 free-electron masses binds it by roughly 0.068 eV.", "At a charge of −1, it has 4 Te at 2.73 Å, where Al had 4 Te at 2.62 Å.", "With the Fermi level at the valence-band top, the formation energy is 1.31 eV at a charge of +1. By these runs that charge is never stable, and in a larger cell the defect may not keep it.", "With the Fermi level less than 1.08 eV below the conduction-band bottom its energy is below zero, so it would form until it had pushed the Fermi level back."]}, "run_times": {"this_property": ["Our DFT code, r²SCAN single point, 2 runs (8 atoms): 4 s (36 k-points) and 7 s (147 k-points) on 4 vCPUs (AMD EPYC).", "Our DFT code, r²SCAN single point with band energies, 3 runs (8 atoms): from 6 s (36 k-points, bands at 3 k-points) to 15 s (36 k-points, bands at 49 k-points) on 4 vCPUs (AMD EPYC), summing to 27 s.", "Our DFT code, HSE06 single point with band energies (8 atoms, 75 k-points, bands at 4 k-points): 1.8 min on 16 vCPUs (AMD EPYC).", "Our DFT code, r²SCAN DFPT Γ-point phonons, permittivity and Born charges with their ground state (8 atoms, 75 k-points, 6×6×6 k-mesh for the density and further k-points of its own for the field's response): 60 s on 16 vCPUs (AMD EPYC).", "pydefect, finite-size charge corrections, 9 runs: 2 s each on 4 vCPUs (Intel Xeon), summing to 18 s.", "Its runs, timed or not, include those on the perfect crystal, and any on an element, but not those behind its hull of competing phases."]}}